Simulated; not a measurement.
{"formula": "C12H14CaN4O8", "space_group": "C2/c", "property": "band gap", "method": {"name": "HSE06, without phonons or spin–orbit coupling, but for the values that name the coupling", "program": "dft", "known_error": "In our tests on crystals of molecules or rare-gas atoms, HSE06's gap was 2 to 4.6 eV narrower than our G₀W₀'s and 3.8 narrower than one measured band gap, though 0.3 above one edge of absorption."}, "notes": ["The nitrate ion also absorbs light near 4.1 eV, by an excitation within the ion, which a band gap leaves out (in water at 303 nm: Holliman et al., 2017, Sci. Rep. 7, 11105).", "Coordinates of k are in the reciprocal axes of the conventional cell."], "structure": {"cell": {"a": 13.419, "b": 8.24, "c": 15.647, "beta": 113.36}, "sites": [["Ca", "4e", 0, 0.152, 0.25], ["C", "8f", -0.0015, 0.2132, 0.0329], ["C", "8f", 0.0278, 0.275, 0.5556], ["C", "8f", 0.1085, 0.3928, 0.5882], ["C", "8f", 0.1298, 0.3712, 0.4437], ["C", "8f", 0.1597, 0.4419, 0.5313], ["C", "8f", 0.1866, 0.4229, 0.3826], ["O", "8f", 0.1042, 0.0884, 0.8308], ["O", "8f", 0.1453, 0.3363, 0.2974], ["O", "8f", 0.1381, -0.0003, 0.2146], ["O", "8f", 0.2248, 0.2102, 0.7935], ["N", "8f", 0.0514, 0.2593, 0.4116], ["N", "8f", 0.156, 0.101, 0.7794], ["H", "8f", 0.0154, 0.2332, 0.903], ["H", "8f", 0.0625, 0.1237, 0.062], ["H", "8f", 0.1301, 0.446, 0.6566], ["H", "8f", 0.1763, 0.446, 0.8697], ["H", "8f", 0.2009, 0.3272, 0.2712], ["H", "8f", 0.222, 0.5347, 0.5528], ["H", "8f", 0.2739, 0.4009, 0.419]], "relaxed_in": "r²SCAN+rVV10", "starting_structure": "a measured one from the Crystallography Open Database"}, "values": {"band_gap_eV": 4.65, "gap_type": "indirect", "valence_top_at": "zone-boundary point k = (0.5, 0.5, −0.5)", "conduction_bottom_at": "zone-boundary point k = (1, 0, 0)", "least_direct_gap_eV": 4.69, "least_direct_gap_at": "zone-boundary point k = (0.5, 0.5, −0.5)", "band_gap_with_spin_orbit_eV": 4.65}, "ground_state": {"method": "r²SCAN+rVV10", "program": "dft", "energy_above_hull_meV_per_atom": 411, "band_gap_eV": 3.73, "magnetic_order": "none"}, "notes_on_the_results": {"notes": ["Spin–orbit coupling doesn't change the gap in r²SCAN on this structure, and so is taken not to change HSE06's.", "The remaining notes are on the crystal's structure and ground state.", "Its volume ends 6% smaller than in the measured structure from which it began. The calculation leaves out thermal and zero-point expansion."]}, "run_times": {"this_property": ["HSE06 single point with band energies (78 atoms, 9 k-points, bands at 5 k-points): 37 s on 32 vCPUs (Intel Xeon).", "r²SCAN single point, 2 runs (78 atoms): 10 s (15 k-points) and 42 s (64 k-points) on 16 vCPUs (Intel Xeon).", "r²SCAN single point with band energies, 3 runs (78 atoms, 15 k-points): from 21 s (bands at 38 k-points) to 39 s (bands at 39 k-points) on 16 vCPUs (Intel Xeon), summing to 85 s.", "r²SCAN+SOC single point with band energies (78 atoms, 15 k-points, with a search for the band edges over many further k-points): 84 s on 16 vCPUs (Intel Xeon).", "Together these used 79 vCPU-minutes.", "Of these, the runs added for a study of the band edges with spin–orbit coupling (methods run: r²SCAN, r²SCAN+SOC) used 59 vCPU-minutes.", "A calculation may also rest on runs that weren't added for it."]}}